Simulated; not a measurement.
{"formula": "Y2Si2O7", "space_group": "P2_1/c", "property": "surface energy and band edges", "of": {"face": "(0 1 0)", "termination": "O, with O at 0.21 Å and Y at 0.55 Å beneath it as cut"}, "method": {"name": "r²SCAN on a slab, with HSE06 for the band edges that are marked so", "program": "dft", "known_error": "In our tests on ten faces, ionisation energies were on average 0.4 eV off in HSE06 and 0.8 in r²SCAN, and up to 1.1 and 1.7 too low (MgO), and seven faces' affinities 0.3 and 0.4 eV off on average, and up to 0.9 and 1.2; the surface energy is untested."}, "notes": ["The band edges are the crystal's own, and leave out the face's states in the gap.", "The cut breaks 15.3 Y–O (2.28 to 2.29 Å) bonds per nm², for the two new faces together.", "The slab is bare and stoichiometric. A learned potential (PET-OMat) chose its cut and starting positions, from which r²SCAN relaxed it, with its middle held. A reconstruction may have been missed.", "The remaining notes are on the crystal's structure and ground state.", "The gap in r²SCAN is typically 20 to 30% too narrow, by our tests."], "values": {"surface_energy_J_per_m2": 1.2, "ionisation_energy_eV": 7.23, "electron_affinity_eV": 1.61, "ionisation_energy_hse06_eV": 8.01, "electron_affinity_hse06_eV": 1.29, "gap_at_face_eV": 4.82, "filled_surface_states_above_valence_top_eV": 0.52, "empty_surface_states_below_conduction_bottom_eV": 0.29, "tensile_surface_stress_averaged_over_directions_N_per_m": 1.5, "outer_atoms_move_out_from_slab_middle_A": {"O": -0.01}}, "structure": {"cell": {"a": 4.701, "b": 10.852, "c": 5.595, "beta": 96.09}, "sites": [["Y", "4e", 0.388, 0.1507, 0.5927], ["Si", "4e", 0.1405, 0.6118, 0.3566], ["O", "2a", 0, 0, 0], ["O", "4e", 0.1178, 0.2019, 0.2512], ["O", "4e", 0.2946, 0.5513, 0.135], ["O", "4e", 0.3771, 0.6823, 0.5399]], "relaxed_in": "r²SCAN", "starting_structure": "a calculated one from the Materials Project", "slab": {"atoms": 44, "thickness_A": 21.7, "surface_cell": {"a": 4.7, "b": 5.6, "gamma": 96.1}}}, "ground_state": {"method": "r²SCAN", "program": "dft", "energy_above_hull_meV_per_atom": 0, "magnetic_order": "none"}, "run_times": {"this_property": ["The learned potential PET-OMat, first guess at the structure, which DFT may not use (22 atoms): 13 s on 4 vCPUs (AMD EPYC).", "The learned potential PET-OMat, screening and relaxations of candidate slabs, 4 runs: from 1.8 min (at most 128 atoms, 1 face) to 12 min (at most 128 atoms, 14 faces) on 16 vCPUs (AMD EPYC), summing to 23 min.", "r²SCAN relaxation in a fixed cell, 5 runs (cell with vacuum): from 9 s (22 atoms, 12 k-points, 6 steps) to 50 s (110 atoms, 8 k-points, 6 steps) on 16 vCPUs (AMD EPYC), summing to 2.5 min.", "r²SCAN single point, 5 runs (22 atoms): from 12 s (60 k-points) to 26 s (20 k-points, cell with vacuum) on 4 vCPUs (AMD EPYC), summing to 77 s.", "r²SCAN single point, 5 runs (cell with vacuum): from 10 s (66 atoms, 3 k-points) to 37 s (110 atoms, 10 k-points) on 16 vCPUs (AMD EPYC), summing to 1.9 min.", "r²SCAN single point with band energies, 2 runs (cell with vacuum): 66 s (44 atoms, 20 k-points, bands at 38 k-points) and 66 s (110 atoms, 10 k-points, bands at 22 k-points) on 16 vCPUs (AMD EPYC).", "r²SCAN single point with band energies, 2 runs (22 atoms, bands at 1 k-point): 7 s (20 k-points) and 11 s (24 k-points) on 4 vCPUs (AMD EPYC).", "HSE06 single point with band energies (22 atoms, 20 k-points, bands at 3 k-points): 20 s on 16 vCPUs (AMD EPYC).", "HSE06 single point, 2 runs (cell with vacuum): 66 s (22 atoms, 9 k-points) and 7.3 min (66 atoms, 3 k-points) on 16 vCPUs (AMD EPYC).", "Together these used 10 vCPU-hours.", "These runs were for 3 cuts of its faces together."]}}